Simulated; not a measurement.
{"property": "capture of carriers at a defect's level", "host": "4H-SiC", "formula": "SiC", "space_group": "P6_3mc", "defect": "Cd on a site of Si", "symbol": "Cd_Si", "level": "(+1/0)", "lies_on": "the hexagonal site of Si", "series": ["Capture at the levels of Cd_Si in 4H-SiC", "Capture at the (+1/0) level of Cd_Si in 4H-SiC, alone and with a neighbouring defect", "Capture at the (+1/0) level of defects on a site of Si in 4H-SiC", "Capture at the (+1/0) level of Cd on a group-IV site, in several hosts"], "method": "Every value is calculated by DFT, and not measured, in our plane-wave PAW DFT code. Each is under its method's name: the screened hybrid HSE06; DD-r²SCAN, which is r²SCAN with a share of 1/ε∞ = 0.151 of unscreened exact exchange; the middle-range hybrid HISS; or plain r²SCAN, whose gap is too narrow. The cell has 160 sites, on r²SCAN's lattice, with a shifted 2×2×2 k-mesh and smooth cutoffs centred on 390 eV (HSE06, DD-r²SCAN, HISS and r²SCAN). Each charge's start came from a search of many sites, shapes and spins in r²SCAN and HSE06. HSE06 relaxed those starts. To find two states that a downhill path joins, one charge's structure is then given the other charge and relaxed. Each method relaxed both states at those spins, and followed each along the line through the minima, with closed shells kept unpolarised. Lower electronic states were searched for at both minima's structures, and not at the other points. The points take a looser SCF tolerance than the default, which moved a test's energy by under 0.2 meV. Where the carrier leaves its orbital on the defect, the difference of the two curves is extended as a straight line. Levels have Kumagai and Oba's correction (Phys. Rev. B 89, 195205), and count from that method's own band edges. The ions beyond the cell are added, as a second vibration that a point charge displaces, to the relaxation energies, Huang–Rhys factors, light, barriers and cross-sections. Cross-sections follow Alkauskas, Yan and Van de Walle (Phys. Rev. B 90, 075202), on each method's anharmonic curves. All take HSE06's electron–phonon coupling with the bands within 26 meV of the edge, uncorrected for the cell's charge, and a point charge's Sommerfeld factor at HSE06's harmonic mean mass. That analysis is by our own code. There is no spin–orbit coupling, dispersion term, vibrational entropy or narrowing of the gap by vibrations.", "lab_check": {"result": "This kind missed most of the marks that were set before it was compared with measurements. Only its levels passed. The figures are HSE06's, mostly for Si, Ge and GaN, and no gate oxide or silicon nitride was checked.", "levels": "Passed in HSE06 and DD-r²SCAN, and missed in the other two. 55 of 57 were found, and missed by 0.13 eV on average (10% of the gap), and by up to 0.67. DD-r²SCAN's missed by 0.13, HISS's by 0.18 and r²SCAN's by 0.28. Differences within a host missed by 0.14 eV, which is 90% of their mean size, though those over 0.2 eV had the right sign in 93% of pairs. The only three in oxides (Ga₂O₃ and ZnO) were all about 0.4 eV too shallow (34 to 71% of their depth). HSE06's gaps of GaN and AlN are 8% too narrow, and the other hybrids' 5 to 16% too wide. Oxides' gaps may be further off.", "relaxation_energies": "Missed. 20 were too large by 0.17 eV on average (53% of the measured mean), as an offset and not a factor, and the other hybrids' were larger still. In GaN about 0.07 eV of that comes from how the measured ones are defined. Changes within a host were good to 28%, and those over 0.1 eV had the right sign in 96% of pairs. Ten phonon energies were 37% too low, largely as they leave out the ions beyond the cell.", "light": "Missed. All 16 energies were too low, by 0.45 eV on average (17%; DD-r²SCAN's missed by 12% and HISS's by 11%) and by up to 1.3 in ZnO, though changes over 0.2 eV within a host all had the right sign. Ten widths in GaN were within 11% on average, but their order was unreliable.", "cross_sections": "Missed badly. 30 of 44 got a value. The 16 that release under three times their relaxation energy were off by a median factor of 10, and by up to 10⁵. The other 14 were off by a median factor of about 6,000, and by up to 10¹⁰ or more, nearly all too low, as were all 7 at attractive centres.", "barriers": "Missed. The cross-sections' own had a value for only 11, which missed by 0.02 eV on average, or as much as their size. Of the 16 classical barriers on the curves, 8 were under 0.1 eV, and the rest were 0.12 to 2.3 eV. So a high barrier or a small cross-section here doesn't show that the real capture is slow."}, "known_error": "A random sample, of 69 levels of 25 defects, was repeated in HSE06 in a cell about twice as large, at one k-point. In gaps over 2 eV the levels moved by 0.3% of the gap on average, the relaxation energies by 1.5% of their mean and the barriers by 5% of theirs. In narrower gaps those were 1.3%, 7% and 27%, the last mostly in a few cases. Cross-sections typically moved under twofold, but at worst by over 10⁵ (in Ge). By the later, fuller set of those repeats, about one in nine distances between the minima, and one in seven Huang–Rhys factors, moved by 10% or more. Searching 26 crossings in all coordinates changed their barriers by about 20% of their mean, and lowered 5 by over 0.1 eV. In a small cell, VASP's HSE06 repeated 172 sums of the two relaxation energies to 0.3% of their mean in the wider gaps, and to 0.5% in the narrower. In one more it ended in another electronic state, and was 55% higher. A barrier that rests on an extended curve is rough. Searching 47 defects again, with three times the random moves, found a state that was over 0.1 eV lower at 5 of their 154 stable charges (3%), all in oxides.", "definitions": "Q is the mass-weighted distance along the straight line from the higher charge's minimum (x = 0) to the lower's (x = 1). A charge's relaxation energy is its energy at the other's structure above its own minimum. Its phonon energy is from the cell's curvature along Q about that minimum, and its Huang–Rhys factor counts the phonons in its relaxation. A barrier on the curves is the least classical energy at which the two states meet, with the carrier at its band's edge. Tunnelling or a crossing off the line can make a real activation energy far lower, and a repulsive centre's field adds to it. Marcus's is (released − λ)²/4λ, for the mean relaxation energy λ, where the two are within twofold. A capture is inverted if it releases more than the final charge's relaxation energy. Light's energies are vertical ones, between the level and that band's edge. They're given where they lie in the gap and both charges keep the carrier on the defect, and don't show that it glows. A width is at half height, for a Gaussian. It takes one vibration along the line for all those in the cell, and so is narrower than they would give wherever soft and stiff ones both take part. A cross-section is for direct capture by many phonons alone, into one final structure, and is the coefficient over √(3kT/m), with the density-of-states mass. It leaves out capture through excited or hydrogen-like states, other vibrations, Auger capture and light, so a real one can be far larger. The carrier is taken to be in its band, though many oxides trap holes by themselves. A host's atom between the sites, with an empty site beside it, has sometimes just swung aside by about 1 Å, with its bonds whole. A small v is a vacancy.", "band_gap_eV": {"HSE06": 3.14, "DD-r²SCAN": 3.5, "HISS": 3.68, "r²SCAN": 2.61}, "level_above_valence_band_eV": {"HSE06": 0.47, "DD-r²SCAN": 0.64, "HISS": 0.73, "r²SCAN": 0.2}, "distance_between_the_minima_u½Å": {"HSE06": 0.81, "DD-r²SCAN": 0.8, "HISS": 0.9, "r²SCAN": 0.69}, "longest_move_of_an_atom_Å": {"HSE06": 0.05, "DD-r²SCAN": 0.05, "HISS": 0.06, "r²SCAN": 0.04}, "part_of_each_relaxation_energy_from_ions_beyond_the_cell_eV": 0.09, "states": [{"charge": 1, "net_spin_μB": 3, "structure_in_HSE06": "One Cd lies on a 4-fold site of Si, with 4 C at 2.17 to 2.18 Å.", "relaxation_energy_eV": {"HSE06": 0.26, "DD-r²SCAN": 0.27, "HISS": 0.31, "r²SCAN": 0.23}, "phonon_energy_meV": {"HSE06": 47, "DD-r²SCAN": 49, "HISS": 47, "r²SCAN": 49}, "Huang_Rhys_factor": {"HSE06": 4.4, "DD-r²SCAN": 4.5, "HISS": 5.3, "r²SCAN": 3.5}}, {"charge": 0, "net_spin_μB": 2, "structure_in_HSE06": "One Cd lies on a 4-fold site of Si, with 4 C at 2.11 to 2.19 Å.", "relaxation_energy_eV": {"HSE06": 0.29, "DD-r²SCAN": 0.3, "HISS": 0.34, "r²SCAN": 0.24}, "phonon_energy_meV": {"HSE06": 52, "DD-r²SCAN": 53, "HISS": 52, "r²SCAN": 54}, "Huang_Rhys_factor": {"HSE06": 4.6, "DD-r²SCAN": 4.7, "HISS": 5.5, "r²SCAN": 3.6}}], "electron_capture": {"reaction": "Cd_Si(+1) + e⁻ → Cd_Si(0)", "centre": "attractive", "energy_released_eV": {"HSE06": 2.67, "DD-r²SCAN": 2.86, "HISS": 2.95, "r²SCAN": 2.4}, "barrier_rests_on_an_extended_curve_in": "HSE06, DD-r²SCAN, HISS and r²SCAN", "barrier_on_the_curves_eV": {"HSE06": "over 2.5", "DD-r²SCAN": "over 2.5", "HISS": "over 2.5", "r²SCAN": "over 2.5"}, "Marcus's_barrier_eV": {"HSE06": "over 2.5", "DD-r²SCAN": "over 2.5", "HISS": "over 2.5", "r²SCAN": "over 2.5"}, "emitted_light_eV": {"HSE06": 2.38, "DD-r²SCAN": 2.56, "HISS": 2.61, "r²SCAN": 2.16}, "its_width_at_0_K_eV": {"HSE06": 0.34, "DD-r²SCAN": 0.35, "HISS": 0.36, "r²SCAN": 0.3}, "absorbed_light_that_frees_the_carrier_eV": {"HSE06": 2.94, "DD-r²SCAN": 3.13, "HISS": 3.26}, "doubts_on_the_cross_section": "In HSE06 the capture releases over three times its relaxation energy, where one vibration gives far too little, and other routes usually take over. An attractive centre often captures much faster through its hydrogen-like states.", "direct_multiphonon_cross_section_at_300_K_cm²": {"HSE06": "under 1e-24", "DD-r²SCAN": "under 1e-24", "HISS": "under 1e-24", "r²SCAN": "under 1e-24"}, "in_HSE06": {"coupling_eV_per_u½Å": 0.021, "coupling_taken_at": "Cd_Si(0)", "Sommerfeld_factor_at_300_K": 9.5}}, "hole_capture": {"reaction": "Cd_Si(0) + h⁺ → Cd_Si(+1)", "centre": "neutral", "energy_released_eV": {"HSE06": 0.47, "DD-r²SCAN": 0.64, "HISS": 0.73, "r²SCAN": 0.2}, "barrier_on_the_curves_eV": {"HSE06": 0.05, "r²SCAN": 0.0}, "Marcus's_barrier_eV": {"HSE06": 0.03, "DD-r²SCAN": 0.11, "HISS": 0.13, "r²SCAN": 0.0}, "emitted_light_eV": {"HSE06": 0.2, "DD-r²SCAN": 0.37, "HISS": 0.42}, "its_width_at_0_K_eV": {"HISS": 0.34}, "absorbed_light_that_frees_the_carrier_eV": {"HSE06": 0.76, "DD-r²SCAN": 0.94, "HISS": 1.07, "r²SCAN": 0.44}, "doubts_on_the_cross_section": "The coupling along the line is very weak, as it is where symmetry forbids it, so other vibrations, or a band just past the edge, may carry the capture. With the coupling at Cd_Si(0) instead, HSE06 gives 9.2e-19 cm².", "direct_multiphonon_cross_section_at_300_K_cm²": {"HSE06": 1e-17, "DD-r²SCAN": 2.5e-18, "HISS": 1.9e-18, "r²SCAN": 1.5e-17}, "its_range_among_the_hybrids_in_decades": 0.7, "in_HSE06": {"coupling_eV_per_u½Å": 0.0025, "coupling_taken_at": "Cd_Si(+1)", "Sommerfeld_factor_at_300_K": 1.0, "coefficient_at_300_K_cm³_per_s": 9.3e-11, "cross_section_cm²": {"150 K": 1.3e-17, "450 K": 9.4e-18}, "its_activation_energy_near_300_K_eV": -0.01}}, "agreement_between_methods": {"the_level_lies": {"in the gap's lower half": "HSE06, DD-r²SCAN, HISS and r²SCAN"}, "the_lower_barrier_on_the_curves_is": {"the hole's": "HSE06, DD-r²SCAN, HISS and r²SCAN"}, "the_electron's_capture_is": {"inverted": "HSE06, DD-r²SCAN, HISS and r²SCAN"}, "the_hole's_capture_is": {"inverted": "HSE06, DD-r²SCAN and HISS", "not inverted": "r²SCAN"}, "range_of_λ_among_the_hybrids_as_percent_of_its_mean": 15}, "atoms_in_HSE06": {"orbital_that_takes_the_carrier": "By Löwdin's projections at x = 0.5 and one k-point, which can make like atoms differ, it has 42% on C4 (mostly p), 7% on C1 (mostly p), 7% on Cd1 (mostly p) and 6% on C2 (mostly p), and 7% on the half of the atoms that is furthest from the defect.", "bonds_and_near_distances_that_change_most_Å_from_+1_to_0": ["C4–Cd1 2.179 → 2.109", "Si1–C4 1.861 → 1.822", "Si5–C4 1.860 → 1.824", "Si4–C4 1.860 → 1.824", "C2–Si3 1.863 → 1.839", "Si2–C1 1.863 → 1.839"], "columns": "atom | place at x = 0, in Å from the defect's middle | move to x = 1, in Å | moments at x = 0 and 1, in μB | Bader charges likewise", "nearest_atoms": ["Cd1 | 0.00 0.00 0.00 | 0.00 0.00 0.05 | 0.34 0.23 | 0.79 0.76", "C1 | 0.00 -2.05 -0.73 | 0.00 0.02 -0.02 | 0.35 0.31 | -2.31 -2.37", "C2 | -1.78 1.02 -0.73 | 0.02 -0.01 -0.02 | 0.35 0.30 | -2.31 -2.37", "C3 | 1.77 1.02 -0.73 | -0.01 -0.01 -0.02 | 0.35 0.33 | -2.31 -2.35", "C4 | 0.00 0.00 2.18 | 0.00 0.00 -0.02 | 0.36 0.02 | -2.31 -2.62", "Si1 | 1.57 0.91 2.56 | -0.04 -0.02 0.01 | 0.04 0.01 | 2.87 2.88", "Si2 | 0.00 -1.80 -2.57 | 0.00 0.00 0.00 | 0.03 0.02 | 2.88 2.88", "Si3 | -1.56 0.90 -2.57 | 0.00 0.00 0.00 | 0.03 0.02 | 2.88 2.88", "Si4 | -1.58 0.91 2.56 | 0.04 -0.02 0.01 | 0.04 0.01 | 2.87 2.88", "Si5 | 0.00 -1.82 2.56 | 0.00 0.05 0.01 | 0.04 0.01 | 2.87 2.88"]}, "curves_in_HSE06": {"columns": "x | Q in u½Å | the cell's energy in eV above its own minimum, of Cd_Si(+1) | of Cd_Si(0). Brackets mark a point that the curve leaves out, as one charge's electrons are changing their state there or before it, and a dash one that wasn't obtained.", "points": ["-3.99 | -3.21 | 2.589 | –", "-2.89 | -2.33 | 1.392 | –", "-1.87 | -1.51 | 0.594 | –", "-0.90 | -0.72 | 0.138 | (0.445)", "0.00 | 0.00 | 0.000 | 0.201", "0.25 | 0.20 | 0.011 | 0.114", "0.50 | 0.40 | 0.044 | 0.051", "0.75 | 0.60 | 0.098 | 0.013", "1.00 | 0.81 | 0.175 | 0.000", "1.83 | 1.47 | 0.589 | 0.145", "2.67 | 2.15 | (1.263) | 0.610", "3.51 | 2.83 | (2.140) | 1.411", "4.37 | 3.52 | – | 2.612"]}, "host_crystal": {"primitive_cell_Å": ["3.0779 0.0000 0.0000", "-1.5390 2.6655 0.0000", "0.0000 0.0000 10.0772"], "supercell_matrix": [[0, 4, 0], [2, -1, -1], [-5, -2, 0]], "nearest_image_Å": 12.3, "means_over_directions_in_r²SCAN": {"optical_permittivity": 6.64, "static_permittivity": 10.0, "mean_longitudinal_optical_phonon_meV": 121}, "masses_of_one_band_and_valley_in_HSE06": {"electron": {"density_of_states": 0.35, "harmonic_mean": 0.34}, "hole": {"density_of_states": 1.6, "harmonic_mean": 0.68}}}, "run_times": ["HSE06 relaxation and search for lower electronic states in our DFT code, 3 runs (160 atoms): 26 to 51 s each on one H200.", "HSE06 in our DFT code: both charges' relaxations, the points of both curves, and the searches for lower electronic states (160 atoms): 207 s on one H200.", "HSE06 relaxation of the perfect supercell, and band edges in the primitive cell, in our DFT code (160 atoms): 12 s on one H200.", "HSE06 electron–phonon couplings with the band edges in our DFT code (160 atoms): 125 s on one H200.", "DD-r²SCAN in our DFT code: both charges' relaxations, the points of both curves, and the searches for lower electronic states (160 atoms): 222 s on one H200.", "DD-r²SCAN relaxation of the perfect supercell, and band edges in the primitive cell, in our DFT code (160 atoms): 15 s on one H100.", "HISS in our DFT code: both charges' relaxations, the points of both curves, and the searches for lower electronic states (160 atoms): 238 s on one H200.", "HISS relaxation of the perfect supercell, and band edges in the primitive cell, in our DFT code (160 atoms): 33 s on one H200.", "r²SCAN in our DFT code: both charges' relaxations, the points of both curves, and the searches for lower electronic states (160 atoms): 946 s on 32 vCPUs (Intel Xeon).", "r²SCAN relaxation of the perfect supercell, and band edges in the primitive cell, in our DFT code (160 atoms): 17 s on 32 vCPUs (AMD EPYC)."]}